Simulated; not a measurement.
{"formula": "RbInH2", "space_group": "Cmcm", "property": "relaxed structure and formation energy", "method": {"name": "r²SCAN", "program": "dft", "known_error": "On compounds other than oxides and halides in our tests, it missed measured formation enthalpies by 0.06 eV per atom and volumes by 1.6% on average. Its competing phases and elements may have used any of our builds. Put on one zero, their energies agreed within 0.13 meV per atom in nine of ten, but about one magnetic run in fifty ended in another state."}, "notes": ["A learned potential took the relaxation's first steps, and DFT finished it. No distortion of lower symmetry was looked for, except any that an order of spins or orbitals brings, so the crystal may be unstable against one.", "The hull is built from a list of measured and predicted phases of these elements, in the same method. Most of those were relaxed by a learned potential and then loosely by DFT, which in a few left the potential's cell as it was.", "The formation energy leaves out zero-point energy, which matters with so much hydrogen.", "The formation energy is relative to bcc Rb, tetragonal In and H₂ molecules.", "The gap in r²SCAN is typically 20 to 30% too narrow, by our tests."], "values": {"formation_energy_eV_per_atom": -0.24, "energy_above_hull_meV_per_atom": 0, "cohesive_energy_eV_per_atom": 2.19, "band_gap_eV": 1.2, "gap_is_direct": false, "least_direct_gap_eV": 1.23, "density_g_per_cm3": 3.53, "volume_Å3_per_atom": 23.81, "magnetic_order": "none", "dimensions_of_bonding": 3, "is_polar": false, "nearest_neighbours_Å": {"In–H": 1.83, "Rb–H": 2.96}, "neighbours": {"Rb": "6 H (4 at 2.96 and 2 at 2.99 Å)", "In": "2 H at 1.83 Å (97° apart) and 2 In at 2.86 Å (In–In–In 125°)", "H": "1 In at 1.83 Å and 3 Rb (2 at 2.96 and 1 at 2.99 Å)"}, "shortest_distances_of_other_pairs_Å": {"Rb–In": 3.86}, "lowest_mixture_of_other_formulas": [{"formula": "RbInH", "space_group": "R-3m", "share_of_atoms": 0.75, "formation_energy_eV_per_atom": -0.266, "structure_is_from": "Alexandria"}, {"formula": "H2", "share_of_atoms": 0.25}], "energy_above_that_mixture_meV_per_atom": -41}, "structure": {"cell": {"a": 5.803, "b": 12.96, "c": 5.065}, "sites": [["Rb", "4c", 0, 0.1507, 0.25], ["In", "4c", 0, 0.4488, 0.25], ["H", "8g", 0.2364, 0.3555, 0.25]], "relaxed_in": "r²SCAN", "before_relaxation": {"source": "a calculated one from the Open Quantum Materials Database", "space_group": "Cmcm", "cell": {"a": 5.694, "b": 12.849, "c": 5.035}, "sites": [["Rb", "4c", 0, 0.1516, 0.25], ["In", "4c", 0, 0.4479, 0.25], ["H", "8g", 0.2435, 0.3537, 0.25]]}}, "notes_on_the_results": {"notes": ["Another structure of this formula, one built by analogy with a form of RbGaH₂, in space group Pnma, lies 13 meV per atom above the crystal.", "The relaxed crystal is itself among the listed phases, one from OQMD.", "No moments survive from a start with parallel spins.", "The band gap is indirect, from Γ to the zone-boundary point k = (0, 1, 0). The least direct gap lies at the zone-boundary point k = (0, 1, 0). Here k is in the reciprocal axes of the conventional cell."]}, "run_times": {"relaxation_and_ground_state": ["The learned potential PET-MAD, first guess at the structure, which DFT may not use (8 atoms): 25 s on 4 vCPUs (Intel Xeon).", "r²SCAN single point, 2 runs (8 atoms): 5 s (200 k-points) and 8 s (48 k-points, spin-polarised) on 4 vCPUs.", "r²SCAN relaxation (8 atoms, 48 k-points, 6 steps): 9 s on 4 vCPUs (Intel Xeon).", "r²SCAN single point with band energies, 2 runs (8 atoms, 48 k-points): 5 s (bands at 9 k-points) and 7 s (bands at 58 k-points) on 4 vCPUs.", "Together these used 3.9 vCPU-minutes."]}}